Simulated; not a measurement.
{"formula": "Pu2ClF6", "space_group": "Immm", "property": "relaxed structure and formation energy", "method": {"name": "r²SCAN", "program": "dft", "known_error": "On compounds of Pa to Cm in our tests, with or without rVV10, it missed over 50 measured formation enthalpies by 0.07 to 0.08 eV per atom and 147 volumes by 2.2% on average."}, "notes": ["A learned potential took the relaxation's first steps, and DFT finished it. No distortion of lower symmetry was looked for, except any that an order of spins or orbitals brings, so the crystal may be unstable against one.", "The values with spin–orbit coupling rest on a further run, with no atom moved and the spins started along c. All the others leave it out. With Pa to Cm we haven't tested the coupling's effect on the formation energy against measurement, and it can differ much between functionals and between programs.", "The hull is built from a list of measured and predicted phases of these elements, in the same method. Most of those were relaxed by a learned potential and then loosely by DFT, which in a few left the potential's cell as it was.", "In our tests the cohesive energies of Th to Cm missed by up to 1 eV per atom.", "The density takes Pu's mass number as 244.", "A label such as F1 counts that element's sites, in the structure's order.", "The formation energy is relative to distorted δ-Pu (not its usual form, antiferromagnetic in r²SCAN, unlike the real metal), Cl₂ molecules and F₂ molecules.", "Our list of phases has no other structure of this formula, so none was compared.", "A partly filled 5f shell has several states in r²SCAN, and a calculation can end in one that is up to 0.1 eV per atom above the lowest, with another gap and another ranking of the magnetic orders.", "The moments on plutonium are the spins alone, without the orbital moment, which opposes the spin and is usually as large or larger. The real moments on plutonium, and their order, may be quite different, or they may vanish.", "Plutonium has no stable isotope, so this crystal is radioactive.", "Its two gaps alone don't show whether spin–orbit coupling has inverted the bands.", "r²SCAN can give a metal moments that are too large, or that the real one lacks, and can choose the wrong order."], "caution": "Some of these results are doubtful; see the notes after them.", "structure": {"cell": {"a": 4.103, "b": 7.232, "c": 9.271}, "sites": [["Pu", "4i", 0, 0, 0.2913], ["Cl", "2a", 0, 0, 0], ["F", "4h", 0, 0.167, 0.5], ["F", "8l", 0, 0.3334, 0.2184]], "relaxed_in": "r²SCAN", "before_relaxation": {"source": "a calculated one from the Alexandria database", "space_group": "Immm", "cell": {"a": 4.111, "b": 7.371, "c": 9.271}, "sites": [["Pu", "4i", 0, 0, 0.2903], ["Cl", "2a", 0, 0, 0], ["F", "4h", 0, 0.1633, 0.5], ["F", "8l", 0, 0.3353, 0.2186]]}}, "values": {"formation_energy_eV_per_atom": -3.771, "energy_above_hull_meV_per_atom": 6, "cohesive_energy_eV_per_atom": 5.22, "band_gap_eV": 0.0, "states_at_fermi_level_per_eV_per_atom": 0.74, "unenhanced_sommerfeld_coefficient_mJ_per_K2_per_mol_of_atoms": 1.74, "density_g_per_cm3": 7.7, "volume_Å3_per_atom": 15.28, "magnetic_order": "ferromagnetic", "kind_of_order_is_decided_in_this_method": false, "net_moment_μB_per_formula_unit": 9.0, "formation_energy_with_spin_orbit_eV_per_atom": -3.767, "band_gap_with_spin_orbit_eV": 0.06, "dimensions_of_bonding": 3, "is_polar": false, "nearest_neighbours_Å": {"Pu–F": 2.28, "Pu–Cl": 2.7}, "neighbours": {"Pu": "8 F (2 at 2.28, 4 at 2.38 and 2 at 2.50 Å) and 1 Cl at 2.70 Å", "Cl": "2 Pu at 2.70 Å (180° apart)", "F1": "2 Pu at 2.28 Å (116° apart)", "F2": "3 Pu (2 at 2.38 and 1 at 2.50 Å)"}, "shortest_distances_of_other_pairs_Å": {"Pu–Pu": 3.87}, "lowest_mixture_of_other_formulas": [{"formula": "PuF3", "space_group": "P6_3cm", "share_of_atoms": 0.444, "formation_energy_eV_per_atom": -4.194, "structure_is_by_analogy": true}, {"formula": "PuF4", "space_group": "C2/c", "share_of_atoms": 0.417, "formation_energy_eV_per_atom": -3.897, "structure_is_from": "the Materials Project"}, {"formula": "PuCl4", "space_group": "C2/c", "share_of_atoms": 0.139, "formation_energy_eV_per_atom": -2.087, "structure_is_by_analogy": true}], "energy_above_that_mixture_meV_per_atom": 6}, "notes_on_the_results": {"notes": ["The states at the Fermi level are averaged over about 0.1 eV. Its bands overlap so little that this average may be what gives it most of them, so they and the Sommerfeld coefficient are only rough.", "Through its 1 Cl and 8 F, Pu shares edges with 7 Pu, and a corner with 1 Pu.", "The relaxed crystal is itself among the listed phases, one from Alexandria.", "The magnetic order is undecided, since the lowest states are too close to rank with confidence.", "A distortion to a lower symmetry shifts atoms by up to 0.09 Å, which is averaged out in the structure that is given. Before that averaging, Pu has 8 F at 2.28 to 2.54 Å.", "Any gap is under 0.05 eV, as the valence and conduction bands touch or nearly do. r²SCAN puts the filled 5f levels of plutonium too high and the empty ones too low, which can close a gap, and then makes its magnetic order unreliable. Such salts are usually insulators, so the real crystal may well have a gap."]}, "run_times": {"relaxation_and_ground_state": ["The learned potential PET-OMat, first guess at the structure, which DFT may not use (9 atoms): 10 s on 4 vCPUs (AMD EPYC).", "r²SCAN single point, 7 runs (spin-polarised): from 29 s (9 atoms, 72 k-points) to 47 s (9 atoms, 160 k-points, light settings) on 4 vCPUs (Intel Xeon), summing to 5.0 min.", "r²SCAN single point, 16 runs (spin-polarised): from 8 s (18 atoms, 72 k-points, light settings) to 11 min (36 atoms, 192 k-points) on 16 vCPUs, summing to 37 min.", "r²SCAN relaxation, 3 runs (spin-polarised): from 70 s (18 atoms, 144 k-points, 5 steps) to 8.1 min (36 atoms, 72 k-points, 7 steps) on 16 vCPUs (Intel Xeon), summing to 11 min.", "r²SCAN relaxation (18 atoms, 150 k-points, spin-polarised, 8 steps): 6.8 min on 32 vCPUs (Intel Xeon).", "r²SCAN relaxation, with its SCF unconverged (18 atoms, 150 k-points, spin-polarised): 2.8 min on 16 vCPUs (Intel Xeon).", "r²SCAN single point with band energies, 2 runs (18 atoms, 320 k-points, spin-polarised): 3.1 min (bands at 174 k-points) and 3.6 min (bands at 14 k-points) on 16 vCPUs (Intel Xeon).", "r²SCAN single point with density of states (18 atoms, 72 k-points, 576-point k-mesh for the density of states, spin-polarised): 27 s on 16 vCPUs (AMD EPYC).", "r²SCAN+SOC single point with density of states (18 atoms, 72 k-points, 576-point k-mesh for the density of states): 7.2 min on 16 vCPUs (Intel Xeon).", "r²SCAN+SOC single point with band energies, 2 runs (18 atoms, 72 k-points): 6.9 min (bands at 22 k-points) and 18 min (with a search for the band edges over many further k-points) on 16 vCPUs (Intel Xeon).", "Together these used 28 vCPU-hours."]}}